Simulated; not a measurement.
{"formula": "Sr2CoRh2", "space_group": "Immm", "property": "relaxed structure and formation energy", "method": {"name": "r²SCAN", "program": "our DFT code", "known_error": "On magnetic metals in our tests, it missed measured formation enthalpies by 0.08 eV per atom and volumes by 2% on average. Its competing phases and elements may have used any of our builds. Put on one zero, their energies agreed within 0.13 meV per atom in nine of ten, but about one magnetic run in fifty ended in another state."}, "notes": ["A learned potential took the relaxation's first steps, and DFT finished it. No distortion of lower symmetry was looked for, except any that an order of spins or orbitals brings, so the crystal may be unstable against one.", "The hull is built from a list of measured and predicted phases of these elements, in the same method. Most of those were relaxed by a learned potential and then loosely by DFT, which in a few left the potential's cell as it was.", "In our tests the cohesive energies of 22 transition metals missed by 0.4 eV per atom on average, and a compound carries its elements' errors in proportion.", "The states at the Fermi level are averaged over about 0.1 eV.", "Our list of phases has no other structure of this formula, so none was compared.", "r²SCAN puts the magnetic metals Cr, Fe and Co too low in energy beside many of their compounds, so one that has been made can seem unstable, most of all where that element is among its competing phases. In our tests, the formation energies of CoSb, Co₂P, Zr₂Co, HfCo₂, FeGe, FeSi and Cr₃Si lay about 0.1 to 0.2 eV per atom above measured ones, but those of Pt's alloys with Cr or Fe (CrPt₃, FePt, FePt₃ and Fe₃Pt) lay about as far below.", "r²SCAN can give a metal moments that are too large, or that the real one lacks, and can choose the wrong order."], "caution": "Some of these results are doubtful; see the notes after them.", "structure": {"cell": {"a": 4.213, "b": 5.504, "c": 9.493}, "sites": [["Sr", "4i", 0, 0, 0.3013], ["Co", "2b", 0, 0.5, 0.5], ["Rh", "4g", 0, 0.2542, 0]], "relaxed_in": "r²SCAN", "before_relaxation": {"source": "a calculated one from the Alexandria database", "space_group": "Immm", "cell": {"a": 4.19, "b": 5.554, "c": 9.561}, "sites": [["Sr", "4i", 0, 0, 0.3011], ["Co", "2b", 0, 0.5, 0.5], ["Rh", "4g", 0, 0.252, 0]]}}, "values": {"formation_energy_eV_per_atom": -0.142, "energy_above_hull_meV_per_atom": 52, "cohesive_energy_eV_per_atom": 3.98, "band_gap_eV": 0.0, "states_at_fermi_level_per_eV_per_atom": 0.57, "unenhanced_sommerfeld_coefficient_mJ_per_K2_per_mol_of_atoms": 1.35, "density_g_per_cm3": 6.64, "volume_Å3_per_atom": 22.01, "magnetic_order": "antiferromagnetic", "kind_of_order_is_decided_in_this_method": true, "net_moment_μB_per_formula_unit": 0.0, "dimensions_of_bonding": 3, "is_polar": false, "nearest_neighbours_Å": {"Co–Rh": 2.53, "Sr–Rh": 3.13}, "neighbours": {"Sr": "6 Rh (4 at 3.13 and 2 at 3.18 Å), 4 Co (2 at 3.34 and 2 at 3.55 Å) and 4 Sr at 3.60 Å", "Co": "4 Rh at 2.53 Å and 8 Sr (4 at 3.34 and 4 at 3.55 Å) [icosahedron]", "Rh": "2 Co at 2.53 Å, 2 Rh at 2.71 and 2.80 Å and 6 Sr (4 at 3.13 and 2 at 3.18 Å)"}, "lowest_mixture_of_other_formulas": [{"formula": "SrRh2", "space_group": "Fd-3m", "share_of_atoms": 0.45, "formation_energy_eV_per_atom": -0.278, "structure_is_from": "the Materials Project"}, {"formula": "Sr5Rh2", "space_group": "C2/c", "share_of_atoms": 0.35, "formation_energy_eV_per_atom": -0.195, "structure_is_from": "Alexandria"}, {"formula": "Co", "share_of_atoms": 0.2}], "energy_above_that_mixture_meV_per_atom": 52}, "repeats": [{"of": "relaxation and ground state", "report": ["VASP relaxed Sr₂CoRh₂ again in r²SCAN, from our DFT code's structure but with its own starting spins, with VASP's own PAW files and energies of the elements. Our DFT code's values are in brackets.", "It has space group Immm, with a = 4.272 Å (4.213 Å), b = 5.419 Å (5.504 Å), c = 9.565 Å (9.493 Å), and no atom shifted by more than 0.014 Å within the cell.", "Formation energy: −0.148 eV per atom (−0.142).", "Volume: 22.14 Å³ per atom (22.01).", "Gap: 0.00 eV (0.00).", "Net moment: 0.00 μB per formula unit (0.00).", "Largest site moment: 2.00 μB (2.05).", "Magnetism: antiferromagnetic, with no net moment. Spins are parallel out to 5.42 Å, and opposed in all of the Co–Co pairs at 5.90 Å and in none at 6.90 Å. The spins form alternating (001) layers, 4.8 Å apart. The moments within atomic spheres, whose radii are about 0.4 of each atom's shortest bond and so grow with it, are Co ±2.00, Rh ±0.50 μB.", "This is the lowest state found from seven collinear starts. On the structure relaxed from parallel spins, rougher runs with fewer k-points give the states these energies in meV per Co, by the share of Co–Co pairs that are opposed: this order (none at 4.27 Å, none at 5.42 Å and all at 5.90 Å), −26; parallel, 0; all at 4.27 Å, all at 5.42 Å and half at 5.90 Å, +2.7; all at 4.27 Å, none at 5.42 Å and half at 5.90 Å, +14.7. With each relaxed and with the full k-points, this state lies 18.9 meV per Co below parallel spins. The list leaves out further states, from +150 up."], "run_times": {"this_calculation": ["The learned potential PET-OMat, finite-difference Hessian to precondition DFT's relaxation, 4 runs: from 8 s (5 atoms) to 14 s (10 atoms) on 4 vCPUs, summing to 44 s."]}}], "notes_on_the_results": {"notes": ["The formation energy is relative to fcc Sr (ferromagnetic in r²SCAN, unlike the real metal; the moments lower that metal by about 8 meV per Sr atom), ferromagnetic fcc Co (lower in r²SCAN than its usual form) and fcc Rh.", "In its magnetic order, a distortion shifts atoms by up to 0.01 Å, which is averaged out in the structure that is given."]}, "run_times": {"relaxation_and_ground_state": ["The learned potential PET-OMat, first guess at the structure, which DFT may not use (5 atoms): 9 s on 4 vCPUs (AMD EPYC).", "Our DFT code, r²SCAN single point, 10 runs: from 6 s (5 atoms, 80 k-points, spin-polarised) to 24 s (5 atoms, 864 k-points, spin-polarised) on 4 vCPUs (AMD EPYC), summing to 2.3 min.", "Our DFT code, r²SCAN single point, 12 runs (spin-polarised): from 11 s (10 atoms, 240 k-points, light settings) to 2.3 min (20 atoms, 256 k-points) on 16 vCPUs, summing to 8.5 min.", "Our DFT code, r²SCAN relaxation, 6 runs (spin-polarised): from 12 s (5 atoms, 432 k-points, 6 steps) to 68 s (20 atoms, 105 k-points, 7 steps) on 16 vCPUs (AMD EPYC), summing to 3.9 min.", "Our DFT code, r²SCAN single point with band energies (20 atoms, 256 k-points, bands at 150 k-points, spin-polarised): 1.8 min on 16 vCPUs (AMD EPYC).", "Together these used 4.0 vCPU-hours."]}}